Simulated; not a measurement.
{"material": "AlAs₀.₀₆₂₅P₀.₆₈₇₅Sb₀.₂₅/Ge on Si₀.₀₆₂₅Ge₀.₉₃₇₅(110)", "family": "junctions between semiconductors of different families", "design": {"substrate": "Si0.0625Ge0.9375", "face": "110", "first": "AlAs0.0625P0.6875Sb0.25", "second": "Ge"}, "junction": "AlAs₀.₀₆₂₅P₀.₆₈₇₅Sb₀.₂₅/Ge on Si₀.₀₆₂₅Ge₀.₉₃₇₅(110)", "substrate": "Si0.0625Ge0.9375", "face": "110", "method": "VASP. Each layer is strained to the substrate's lattice and relaxed in r²SCAN+rVV10. Its band edges are HSE06's, plus the shift that spin–orbit coupling gives the valence edge in r²SCAN. A superlattice of the two, relaxed in r²SCAN, lines them up. An alloy's conduction edge is the centre of its lowest unfolded valley. Its valence edge comes from the centre of its cell's three top levels, split again by the standard three-band formula, with its parents' calculated splitting under this strain and the cell's own strength of spin–orbit coupling.", "check_against_measurements": {"summary": "Against 14 measured junctions between families, the barrier for holes missed by 0.38 eV on average and by up to 0.75. Ten have germanium or its tin alloy as one side, six of them from one laboratory, and all ten steps came out too large in size. Only two join a III–V to a II–VI, and both came out about 0.2 eV too small. The other two, with silicon and copper chloride, came out 0.6 eV too small, and silicon-rich layers were left out of these rules after that was seen. Ten were measured on (001), where the offset depends on the interface's make-up, and all were calculated on (110). Barriers for electrons missed by 0.34 on average, their changes were no better than predicting none, and the gaps weren't scored.", "properties": {"barrier for holes": {"bar": "missed, with values 0.38 eV off on average against a bar of 0.34, though its error in a change is 0.17 where predicting no change has 0.49", "least_change_taken_as_resolved": "0.65 eV"}}, "failed": {"barrier for electrons": "an error in a change of 0.34 eV, against a bar of 0.17 and 0.33 for predicting no change"}}, "limits": "The atoms are at rest and the interfaces abrupt. Each layer is taken as coherent and uniform, whether or not it could be grown so. This method's gaps are mostly too small, by up to about 0.3 eV in cubic III–V compounds, 0.5 in cubic II–VI ones and 0.9 in ZnO, so it can close a narrow gap that is really open. Real interfaces between families mix and dope each other, which is left out. Against the centre of the top levels in cells of 256 atoms, in r²SCAN without spin–orbit coupling, an alloy's valence edge was mostly within 0.04 eV, but up to 0.12 too low in alloys of very unlike anions, whose highest, partly localised level lay up to 0.18 above it. The small cell also mixes the valleys, so the conduction edge can lie 0.3 eV above the cell's lowest level, and is then uncertain by about 0.1.", "definition": "A barrier is the step in energy that a carrier meets in passing from the first layer into the second, as the mean of the superlattice's two interfaces. For electrons it is the second layer's conduction edge less the first's, and for holes the first layer's valence edge less the second's.", "barriers_eV": {"HSE06": {"electrons": 0.237, "holes": -1.071}, "HSE06 with spin–orbit coupling": {"electrons": 0.237, "holes": -1.065}}, "alignment_as_calculated": "of type II, with electrons in the first layer and holes in the second, whose edges lie 0.46 eV apart (within the method's error of touching), though its smaller barrier is near enough to zero for the method's error to change the type", "first_layer": {"material": "AlAs0.0625P0.6875Sb0.25", "cell": "one special quasirandom structure of 32 atoms", "unstrained_a_by_Vegards_law_A": 5.651, "mean_strain_in_plane_percent": -0.25, "strain_along_growth_axis_percent": 0.08, "mean_tensile_stress_in_plane_GPa": -0.1, "mean_bond_lengths_A": {"Al–As": 2.465, "Al–P": 2.391, "Al–Sb": 2.6}, "band_gap_eV": {"HSE06": 1.628, "HSE06 with spin–orbit coupling": 1.525}, "HSE06_valleys_above_conduction_edge_eV": {"X": [0.04, 0.08, 0.0], "Δ": [0.19, 0.21, 0.13], "L": [1.05, 1.09, 1.0, 1.04], "Γ": [1.35]}, "splitting_of_top_two_valence_bands_from_its_parents_under_this_strain_eV": 0.022, "small_cells_own_highest_level_above_the_valence_edge_eV": 0.274, "structure_before_relaxing": {"cell_A": [[7.972, 0.0, 0.0], [0.0, 11.274, 0.0], [0.0, 0.0, 8.004]], "symbols": ["Al", "P", "Al", "As", "Al", "Sb", "Al", "P", "Al", "P", "Al", "Sb", "Al", "Sb", "Al", "P", "Al", "P", "Al", "P", "Al", "Sb", "Al", "P", "Al", "P", "Al", "P", "Al", "P", "Al", "P"], "positions_A": [[0.0, 0.0, 1.0], [0.0, 1.409, 3.001], [1.993, 2.818, 3.001], [1.993, 4.228, 1.0], [0.0, 0.0, 5.002], [0.0, 1.409, 7.003], [1.993, 2.818, 7.003], [1.993, 4.228, 5.002], [0.0, 5.637, 1.0], [0.0, 7.046, 3.001], [1.993, 8.456, 3.001], [1.993, 9.865, 1.0], [0.0, 5.637, 5.002], [0.0, 7.046, 7.003], [1.993, 8.456, 7.003], [1.993, 9.865, 5.002], [3.986, 0.0, 1.0], [3.986, 1.409, 3.001], [5.979, 2.818, 3.001], [5.979, 4.228, 1.0], [3.986, 0.0, 5.002], [3.986, 1.409, 7.003], [5.979, 2.818, 7.003], [5.979, 4.228, 5.002], [3.986, 5.637, 1.0], [3.986, 7.046, 3.001], [5.979, 8.456, 3.001], [5.979, 9.865, 1.0], [3.986, 5.637, 5.002], [3.986, 7.046, 7.003], [5.979, 8.456, 7.003], [5.979, 9.865, 5.002]]}, "structure_after_relaxing": {"cell_A": [[7.972, 0.0, 0.0], [0.0, 11.274, 0.0], [0.0, 0.0, 7.998]], "symbols": ["Al", "P", "Al", "As", "Al", "Sb", "Al", "P", "Al", "P", "Al", "Sb", "Al", "Sb", "Al", "P", "Al", "P", "Al", "P", "Al", "Sb", "Al", "P", "Al", "P", "Al", "P", "Al", "P", "Al", "P"], "positions_A": [[-0.153, 0.006, 1.152], [-0.033, 1.434, 3.042], [2.011, 2.754, 3.041], [2.019, 4.266, 1.078], [-0.013, -0.125, 4.859], [-0.031, 1.424, 6.97], [1.991, 3.036, 6.953], [2.02, 4.267, 4.916], [-0.043, 5.593, 1.168], [-0.035, 7.024, 3.037], [1.996, 8.27, 3.113], [2.006, 9.828, 1.044], [-0.019, 5.526, 4.845], [-0.021, 7.018, 6.977], [2.147, 8.45, 6.835], [2.016, 9.822, 4.902], [4.126, 0.036, 1.174], [4.015, 1.443, 3.044], [5.957, 2.819, 3.03], [5.951, 4.269, 1.083], [3.998, -0.098, 4.834], [4.014, 1.423, 6.968], [5.978, 3.104, 6.986], [5.954, 4.266, 4.924], [4.027, 5.707, 1.029], [4.015, 7.018, 3.025], [5.966, 8.397, 3.019], [5.95, 9.813, 1.075], [4.013, 5.643, 4.962], [4.032, 7.014, 6.964], [5.852, 8.57, 6.989], [5.956, 9.82, 4.932]]}}, "second_layer": {"material": "Ge", "cell": "four atoms", "unstrained_a_by_Vegards_law_A": 5.65, "mean_strain_in_plane_percent": -0.23, "strain_along_growth_axis_percent": 0.13, "mean_tensile_stress_in_plane_GPa": -0.5, "mean_bond_lengths_A": {"Ge–Ge": 2.444}, "band_gap_eV": {"HSE06": 0.794, "HSE06 with spin–orbit coupling": 0.698}, "HSE06_valleys_above_conduction_edge_eV": {"L": [0.04, 0.04, -0.0, -0.0], "Γ": [0.13], "Δ": [0.25, 0.25, 0.23], "X": [0.45, 0.45, 0.4]}, "r2SCAN_splitting_of_top_two_valence_bands_eV": 0.019, "structure_before_relaxing": {"cell_A": [[3.986, 0.0, 0.0], [0.0, 5.637, 0.0], [0.0, 0.0, 4.001]], "symbols": ["Ge", "Ge", "Ge", "Ge"], "positions_A": [[0.0, 0.0, 1.0], [0.0, 1.409, 3.001], [1.993, 2.818, 3.001], [1.993, 4.228, 1.0]]}, "structure_after_relaxing": {"cell_A": [[3.986, 0.0, 0.0], [0.0, 5.637, 0.0], [0.0, 0.0, 4.0]], "symbols": ["Ge", "Ge", "Ge", "Ge"], "positions_A": [[-0.0, 0.001, 1.0], [0.0, 1.408, 3.0], [1.993, 2.82, 3.0], [1.993, 4.227, 1.0]]}}, "superlattice_before_relaxing": {"cell_A": [[7.972, 0.0, 0.0], [0.0, 11.274, 0.0], [0.0, 0.0, 31.998]], "symbols": ["Al", "P", "Al", "As", "Al", "Sb", "Al", "P", "Al", "P", "Al", "Sb", "Al", "Sb", "Al", "P", "Al", "P", "Al", "P", "Al", "Sb", "Al", "P", "Al", "P", "Al", "P", "Al", "P", "Al", "P", "Al", "P", "Al", "As", "Al", "Sb", "Al", "P", "Al", "P", "Al", "Sb", "Al", "Sb", "Al", "P", "Al", "P", "Al", "P", "Al", "Sb", "Al", "P", "Al", "P", "Al", "P", "Al", "P", "Al", "P", "Ge", "Ge", "Ge", "Ge", "Ge", "Ge", "Ge", "Ge", "Ge", "Ge", "Ge", "Ge", "Ge", "Ge", "Ge", "Ge", "Ge", "Ge", "Ge", "Ge", "Ge", "Ge", "Ge", "Ge", "Ge", "Ge", "Ge", "Ge", "Ge", "Ge", "Ge", "Ge", "Ge", "Ge", "Ge", "Ge", "Ge", "Ge", "Ge", "Ge", "Ge", "Ge", "Ge", "Ge", "Ge", "Ge", "Ge", "Ge", "Ge", "Ge", "Ge", "Ge", "Ge", "Ge", "Ge", "Ge", "Ge", "Ge", "Ge", "Ge", "Ge", "Ge", "Ge", "Ge"], "positions_A": [[7.818, 0.006, 1.152], [7.939, 1.434, 3.042], [2.011, 2.754, 3.041], [2.019, 4.266, 1.078], [7.959, 11.149, 4.859], [7.94, 1.424, 6.97], [1.991, 3.036, 6.953], [2.02, 4.267, 4.916], [7.928, 5.593, 1.168], [7.937, 7.024, 3.037], [1.996, 8.27, 3.113], [2.006, 9.828, 1.044], [7.953, 5.526, 4.845], [7.951, 7.018, 6.977], [2.147, 8.45, 6.835], [2.016, 9.822, 4.902], [4.126, 0.036, 1.174], [4.015, 1.443, 3.044], [5.957, 2.819, 3.03], [5.951, 4.269, 1.083], [3.998, 11.176, 4.834], [4.014, 1.423, 6.968], [5.978, 3.104, 6.986], [5.954, 4.266, 4.924], [4.027, 5.707, 1.029], [4.015, 7.018, 3.025], [5.966, 8.397, 3.019], [5.95, 9.813, 1.075], [4.013, 5.643, 4.962], [4.032, 7.014, 6.964], [5.852, 8.57, 6.989], [5.956, 9.82, 4.932], [7.818, 0.006, 9.15], [7.939, 1.434, 11.04], [2.011, 2.754, 11.039], [2.019, 4.266, 9.076], [7.959, 11.149, 12.857], [7.94, 1.424, 14.968], [1.991, 3.036, 14.951], [2.02, 4.267, 12.914], [7.928, 5.593, 9.166], [7.937, 7.024, 11.035], [1.996, 8.27, 11.111], [2.006, 9.828, 9.042], [7.953, 5.526, 12.843], [7.951, 7.018, 14.975], [2.147, 8.45, 14.833], [2.016, 9.822, 12.9], [4.126, 0.036, 9.172], [4.015, 1.443, 11.042], [5.957, 2.819, 11.028], [5.951, 4.269, 9.081], [3.998, 11.176, 12.832], [4.014, 1.423, 14.966], [5.978, 3.104, 14.984], [5.954, 4.266, 12.922], [4.027, 5.707, 9.027], [4.015, 7.018, 11.023], [5.966, 8.397, 11.017], [5.95, 9.813, 9.073], [4.013, 5.643, 12.96], [4.032, 7.014, 14.962], [5.852, 8.57, 14.987], [5.956, 9.82, 12.93], [0.0, 0.001, 16.996], [0.0, 1.408, 18.997], [1.993, 2.82, 18.997], [1.993, 4.227, 16.996], [0.0, 0.001, 20.997], [0.0, 1.408, 22.997], [1.993, 2.82, 22.997], [1.993, 4.227, 20.997], [0.0, 0.001, 24.997], [0.0, 1.408, 26.998], [1.993, 2.82, 26.998], [1.993, 4.227, 24.997], [0.0, 0.001, 28.998], [0.0, 1.408, 30.998], [1.993, 2.82, 30.998], [1.993, 4.227, 28.998], [0.0, 5.638, 16.996], [0.0, 7.045, 18.997], [1.993, 8.457, 18.997], [1.993, 9.864, 16.996], [0.0, 5.638, 20.997], [0.0, 7.045, 22.997], [1.993, 8.457, 22.997], [1.993, 9.864, 20.997], [0.0, 5.638, 24.997], [0.0, 7.045, 26.998], [1.993, 8.457, 26.998], [1.993, 9.864, 24.997], [0.0, 5.638, 28.998], [0.0, 7.045, 30.998], [1.993, 8.457, 30.998], [1.993, 9.864, 28.998], [3.986, 0.001, 16.996], [3.986, 1.408, 18.997], [5.979, 2.82, 18.997], [5.979, 4.227, 16.996], [3.986, 0.001, 20.997], [3.986, 1.408, 22.997], [5.979, 2.82, 22.997], [5.979, 4.227, 20.997], [3.986, 0.001, 24.997], [3.986, 1.408, 26.998], [5.979, 2.82, 26.998], [5.979, 4.227, 24.997], [3.986, 0.001, 28.998], [3.986, 1.408, 30.998], [5.979, 2.82, 30.998], [5.979, 4.227, 28.998], [3.986, 5.638, 16.996], [3.986, 7.045, 18.997], [5.979, 8.457, 18.997], [5.979, 9.864, 16.996], [3.986, 5.638, 20.997], [3.986, 7.045, 22.997], [5.979, 8.457, 22.997], [5.979, 9.864, 20.997], [3.986, 5.638, 24.997], [3.986, 7.045, 26.998], [5.979, 8.457, 26.998], [5.979, 9.864, 24.997], [3.986, 5.638, 28.998], [3.986, 7.045, 30.998], [5.979, 8.457, 30.998], [5.979, 9.864, 28.998]]}, "superlattice_after_relaxing": {"cell_A": [[7.972, 0.0, 0.0], [0.0, 11.274, 0.0], [0.0, 0.0, 31.998]], "symbols": ["Al", "P", "Al", "As", "Al", "Sb", "Al", "P", "Al", "P", "Al", "Sb", "Al", "Sb", "Al", "P", "Al", "P", "Al", "P", "Al", "Sb", "Al", "P", "Al", "P", "Al", "P", "Al", "P", "Al", "P", "Al", "P", "Al", "As", "Al", "Sb", "Al", "P", "Al", "P", "Al", "Sb", "Al", "Sb", "Al", "P", "Al", "P", "Al", "P", "Al", "Sb", "Al", "P", "Al", "P", "Al", "P", "Al", "P", "Al", "P", "Ge", "Ge", "Ge", "Ge", "Ge", "Ge", "Ge", "Ge", "Ge", "Ge", "Ge", "Ge", "Ge", "Ge", "Ge", "Ge", "Ge", "Ge", "Ge", "Ge", "Ge", "Ge", "Ge", "Ge", "Ge", "Ge", "Ge", "Ge", "Ge", "Ge", "Ge", "Ge", "Ge", "Ge", "Ge", "Ge", "Ge", "Ge", "Ge", "Ge", "Ge", "Ge", "Ge", "Ge", "Ge", "Ge", "Ge", "Ge", "Ge", "Ge", "Ge", "Ge", "Ge", "Ge", "Ge", "Ge", "Ge", "Ge", "Ge", "Ge", "Ge", "Ge", "Ge", "Ge"], "positions_A": [[7.816, 0.03, 1.074], [7.944, 1.34, 3.049], [2.004, 2.653, 3.051], [1.99, 4.159, 1.096], [7.961, 11.046, 4.841], [7.943, 1.335, 6.943], [1.991, 2.947, 6.917], [2.023, 4.191, 4.897], [7.921, 5.559, 1.048], [7.94, 6.93, 2.982], [1.995, 8.186, 3.083], [1.99, 9.819, 1.05], [7.955, 5.446, 4.806], [7.953, 6.934, 6.945], [2.15, 8.364, 6.817], [2.021, 9.73, 4.88], [4.142, 0.016, 1.049], [4.016, 1.344, 3.0], [5.97, 2.715, 3.032], [5.981, 4.147, 1.082], [4.0, 11.086, 4.796], [4.014, 1.337, 6.933], [5.981, 3.013, 6.948], [5.954, 4.19, 4.898], [4.035, 5.553, 1.091], [4.017, 6.929, 3.041], [5.974, 8.312, 2.999], [5.982, 9.786, 1.091], [4.013, 5.567, 4.97], [4.032, 6.932, 6.96], [5.852, 8.481, 6.956], [5.955, 9.73, 4.907], [7.817, -0.081, 9.122], [7.937, 1.352, 11.008], [2.01, 2.663, 10.978], [2.018, 4.178, 9.03], [7.967, 11.044, 12.806], [7.977, 1.337, 14.905], [1.991, 3.0, 14.88], [2.017, 4.18, 12.828], [7.93, 5.504, 9.133], [7.934, 6.933, 11.01], [1.997, 8.174, 11.093], [2.004, 9.741, 9.027], [7.96, 5.438, 12.826], [7.977, 7.007, 14.932], [2.148, 8.501, 14.919], [2.014, 9.728, 12.878], [4.124, -0.05, 9.141], [4.018, 1.361, 11.015], [5.959, 2.74, 10.973], [5.953, 4.183, 9.033], [3.99, 11.07, 12.79], [3.98, 1.338, 14.924], [5.98, 2.983, 14.895], [5.953, 4.18, 12.861], [4.026, 5.615, 9.003], [4.018, 6.929, 10.991], [5.967, 8.307, 10.949], [5.949, 9.731, 9.023], [3.998, 5.553, 12.922], [3.984, 6.984, 14.888], [5.828, 8.492, 14.885], [5.958, 9.734, 12.837], [0.001, -0.05, 17.113], [0.001, 1.509, 19.001], [2.005, 2.93, 18.988], [2.012, 4.313, 16.958], [-0.001, 0.117, 21.021], [-0.002, 1.506, 23.031], [1.994, 2.915, 23.033], [1.987, 4.308, 21.016], [0.0, 0.091, 25.024], [0.006, 1.49, 27.03], [1.993, 2.915, 27.05], [1.993, 4.321, 25.039], [-0.004, 0.108, 29.047], [-0.04, 1.465, 31.082], [1.993, 2.832, 31.018], [1.992, 4.327, 29.061], [0.001, 5.66, 17.165], [-0.0, 7.155, 19.075], [1.994, 8.554, 19.036], [2.028, 9.861, 16.985], [-0.002, 5.725, 21.046], [-0.002, 7.135, 23.036], [1.992, 8.547, 23.012], [1.988, 9.968, 21.023], [-0.002, 5.732, 25.034], [0.006, 7.143, 27.023], [1.992, 8.564, 27.007], [1.994, 9.955, 25.006], [-0.012, 5.739, 29.013], [-0.03, 7.038, 31.068], [1.992, 8.387, 30.888], [1.992, 9.955, 29.015], [3.985, 0.013, 17.175], [3.987, 1.52, 19.07], [5.969, 2.929, 18.989], [5.961, 4.314, 16.962], [3.987, 0.098, 21.052], [3.987, 1.504, 23.044], [5.978, 2.917, 23.031], [5.984, 4.307, 21.015], [3.985, 0.092, 25.033], [3.979, 1.49, 27.033], [5.977, 2.893, 27.04], [5.977, 4.318, 25.04], [3.988, 0.107, 29.044], [4.024, 1.465, 31.072], [5.978, 2.927, 31.012], [5.978, 4.337, 29.015], [3.987, 5.767, 16.982], [3.986, 7.16, 19.005], [5.978, 8.555, 19.026], [5.944, 9.861, 16.964], [3.987, 5.713, 20.988], [3.987, 7.132, 22.996], [5.98, 8.552, 23.03], [5.983, 9.966, 21.027], [3.986, 5.736, 25.015], [3.978, 7.142, 27.02], [5.978, 8.547, 27.057], [5.977, 9.952, 25.045], [3.995, 5.741, 29.025], [4.014, 7.036, 31.095], [5.979, 8.515, 31.049], [5.978, 9.966, 29.064]]}, "run_times": ["r²SCAN+rVV10 relaxation of a strained layer in VASP, 2 runs (4 to 32 atoms): 129 to 1,078 s each on 16 vCPUs (AMD EPYC).", "r²SCAN and HSE06 levels of a strained layer in VASP, 2 runs (4 to 32 atoms): 336 to 581 s each on 16 vCPUs (AMD EPYC).", "r²SCAN levels of a strained layer, without and with spin–orbit coupling, in VASP, 2 runs (4 to 32 atoms): 48 to 240 s each on 16 vCPUs (AMD EPYC).", "r²SCAN relaxation of the superlattice in VASP (128 atoms): 2,573 s on 60 vCPUs (AMD EPYC)."]}